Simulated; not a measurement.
{"formula": "CdS", "space_group": "Fm-3m", "property": "point defect", "of": {"defect": "S on Cd's site"}, "method": {"name": "DD-RSH-CAM supercell at one k-point, with the atoms held where r²SCAN left them after a search in PBEsol, and corrected for its size", "program": "VASP 6.6.1, with our DFT code for the band gap and the permittivities, and pydefect 0.10.1 for the correction"}, "notes": ["Charges from +4 to +2 were calculated, in a supercell of 54 atoms whose images lie 11.6 Å apart. There, at one mean-value k-point, away from Γ, VASP relaxed nine defect structures with PBEsol, and then, with r²SCAN, the best at each charge that the defect held. A relaxation stops, often at its first step in the second functional, once it is predicted to gain under 4 meV more in the first or 8 meV in the second, and that gain is counted. One that runs out of steps may have up to 50 meV left. The size correction (after Kumagai and Oba) uses a static permittivity of 29.", "Only the nearest neighbours are listed, so longer bonds may be left out.", "The remaining notes are on the crystal's structure and ground state.", "A real form can lie above another if it is made at high pressure or temperature. DFT can also misrank two forms, as r²SCAN puts rutile above anatase, and hcp Co above bcc."], "caution": "Some of these results are doubtful; see the notes after them.", "values": {"host_band_gap_eV": 1.57, "stable_charges": null, "transition_levels": [{"charges": "+2/+1", "above_valence_band_eV": null, "below_conduction_band_eV": null}, {"charges": "+1/0", "above_valence_band_eV": null, "below_conduction_band_eV": null}]}, "structure": {"cell": {"a": 5.453}, "sites": [["Cd", "4a", 0, 0, 0], ["S", "4b", 0.5, 0.5, 0.5]], "relaxed_in": "r²SCAN", "starting_structure": "a calculated one from the Materials Project"}, "ground_state": {"method": "r²SCAN", "program": "our DFT code", "energy_above_hull_meV_per_atom": 80, "magnetic_order": "none"}, "notes_on_the_results": {"notes": ["VASP then ran DD-RSH-CAM on one of the defect's structures and on the perfect cell, with the atoms held. Those are the states that were stable in r²SCAN or might become so, and the hybrid hasn't tested any other charge. The valence-band top is the perfect cell's highest level, moved by r²SCAN's step from its k-point to the true top, and the gap of 1.6 eV is DD-RSH-CAM's by our DFT code. DD-RSH-CAM's share of exact exchange falls from 100% at short range to 13% at long range, which is the inverse of the crystal's electronic permittivity, and is half way between at 0.4 Å.", "As the Fermi level rises through the gap, the defect's charge seems to go from +2 to +1, then 0. (+2/+1) isn't settled: at a charge of +1, not every starting structure settled in the search for a distortion that traps its electron. (+1/0) isn't settled: at a charge of +1, not every starting structure settled in the search for a distortion that traps its electron. It isn't known whether the defect can turn negative.", "Counting from the valence-band top, the study from r²SCAN's energies, in HSE06's gap of 1.2 eV, has (+2/+1) not settled; (+1/0) not settled. Not all of that study's levels are settled.", "At a charge of +2, it has 3 S at 2.09 to 2.12 Å, where Cd had 6 S at 2.73 Å (of which 3 S are now 3.16 Å away), and lies 0.5 Å off the site.", "The remaining notes are on the crystal's structure and ground state.", "The crystal lies 80 meV per atom above another structure of this formula, a measured one (COD 1011054) in space group P6_3mc.", "At its size, the gap in r²SCAN is typically 20 to 40% too narrow, by our tests, and can be under half the real one."], "on_the_method": {"known_error": "This sort of defect wasn't checked systematically, but donors' levels deeper than 0.1 eV were 0.4 eV from measured ones on average, and anion vacancies' 0.2 eV."}}, "run_times": {"this_property": ["Our DFT code, r²SCAN DFPT permittivity and Born charges with their ground state (2 atoms, 7×7×7 k-mesh, further k-points of its own for the field's response): 9 s on 4 vCPUs (AMD EPYC).", "Our DFT code, RPA@r²SCAN dielectric matrix at one q-point with its ground state (2 atoms, 2×2×2 k-mesh, 364 empty bands, 150 eV screening cutoff): 2 s on 4 vCPUs (AMD EPYC).", "Our DFT code, DD-RSH-CAM single point (2 atoms, 7×7×7 k-mesh): 8 s on 16 vCPUs (AMD EPYC).", "Our DFT code, DD-RSH-CAM's screened stand-in single point with band energies (2 atoms, 7×7×7 k-mesh, bands at 3 k-points): 16 s on 16 vCPUs (AMD EPYC).", "Our DFT code, r²SCAN single point (2 atoms, 6×6×6 k-mesh): 4 s on 4 vCPUs (Intel Xeon Platinum 8259CL).", "Our DFT code, HSE06 single point with band energies (2 atoms, 7×7×7 k-mesh, bands at 3 k-points): 32 s on 16 vCPUs (AMD EPYC).", "Our DFT code, r²SCAN single point with band energies (2 atoms, 432 k-points, bands at 4 k-points): 4 s on 4 vCPUs (AMD EPYC).", "Our DFT code, r²SCAN DFPT Γ-point phonons, permittivity and Born charges with their ground state (2 atoms, 7×7×7 k-mesh, further k-points of its own for the field's response): 11 s on 4 vCPUs (AMD EPYC).", "pydefect, finite-size charge corrections, 11 runs: 2 to 3 s each on 4 vCPUs (AMD EPYC), summing to 25 s.", "Its runs, timed or not, include those on the perfect crystal, and the semilocal search for the defect's structures."]}}